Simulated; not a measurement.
{"formula": "Nb7S8", "space_group": "P3m1", "property": "optical response and colour of a metal", "method": {"name": "r²SCAN", "program": "dft", "known_error": "In our tests on 21 metals, its reflectance near 633 nm missed the measured one by 4 percentage points in the median, but by 19 to 28 in copper, TiN and AuAl₂, and in an earlier test by 38 in VN."}, "notes": ["The spectrum is that of independent particles, without local fields or spin–orbit coupling. The free electrons' damping isn't calculated, but taken as 0.1 eV. The transitions between bands are smeared by 0.1 eV, and their lifetimes, which would smooth peaks and dips, are left out.", "A reflectance is a flat surface's at normal incidence, and the colour is that of its mirror reflection in daylight. They and ε are means over polarisations. The film is free-standing and has that mean ε, and the sunlight is AM1.5G. The sphere is far smaller than the wavelength, and a value for a range is a mean over photon energy.", "The lowest plasmon is taken as the first energy at which ε₁ rises through zero with an ε₂ under 2, or under 5 if that zero is sharp. The strongest peak of energy loss can lie far higher. Over 8 eV ε₁ often grazes zero, so the plasmon can be many eV wide, and another zero could have counted. Its energy hasn't been tested against measurement."], "caution": "The crystal's structure or ground state is in some doubt; see the notes after the results.", "values": {"unscreened_plasma_energy_of_free_electrons_eV": 1.69, "least_unscreened_plasma_energy_over_polarisations_eV": 1.5, "polarisation_of_plasmon_and_onset": "across c", "lowest_plasmon_eV": 21.94, "interband_onset_eV": null, "reflectance_percent": {"450 nm": 48, "550 nm": 48, "633 nm": 46, "650 nm": 47}, "permittivity_at_633_nm": {"ε1": 7.9, "ε2": 16}, "interband_ε2": {"0.5 eV": 70, "0.75 eV": 46, "1 eV": 26, "1.25 eV": 18, "1.5 eV": 19, "2 eV": 17, "3 eV": 13, "5 eV": 7.5}, "colour_CIELAB": {"L*": 75, "a*": -1, "b*": 0, "C*": 1}, "sunlight_absorbed_by_an_opaque_piece_percent": 49, "daylight_through_a_10_nm_film_percent": 25, "width_of_hyperbolic_range_eV": 0.0, "absorption_of_a_small_sphere_in_water_um2_per_um3": {"400 to 700 nm": 14, "700 to 1350 nm": 5.6}, "mean_interband_ε2_from_800_to_2500_nm": 33}, "structure": {"cell": {"a": 6.782, "c": 6.372}, "sites": [["Nb", "1a", 0, 0, 0], ["Nb", "3d", 0.473, 0.527, 0.4922], ["Nb", "3d", 0.526, 0.474, 0.9913], ["S", "1b", "1/3", "2/3", 0.2005], ["S", "1c", "2/3", "1/3", 0.6973], ["S", "3d", 0.1636, 0.8364, 0.7522], ["S", "3d", 0.8376, 0.1624, 0.259]], "relaxed_in": "r²SCAN", "starting_structure": "a calculated one from the Materials Project"}, "ground_state": {"method": "r²SCAN", "program": "dft", "energy_above_hull_meV_per_atom": 54, "magnetic_order": "none", "kind_of_order_is_decided_in_this_method": false}, "notes_on_the_results": {"notes": ["The DFT code found the electrons' ground state again for the spectrum, with its own PAW datasets, at the structure that an earlier build had relaxed. The spectrum's ε₁ includes, at each photon energy, the part from the empty bands above those that are summed, and from the atoms' cores where their datasets allow that.", "The free electrons' plasma energy is 1.69 eV (1.8 across c and 1.5 along c). The plasmon is given for light polarised across c, where the crystal conducts best. That polarisation's ε₁ first rises through zero at 0.13 eV, but with an ε₂ of 163 that is too damped to count as a plasmon. The lowest zero that is sharp, or has little loss, is the plasmon at 21.94 eV.", "For light polarised across c, the ε₂ of the transitions between bands is already over 1 at 0.3 eV, the lowest energy that is looked at, so no onset is given. A clear window, in which it stays under 1 just above the plasmon, is looked for only where the plasmon lies under 5 eV.", "The absorption of a small sphere of it in water has no strong, clear peak between 0.5 and 5 eV, but rises to 43 μm² per μm³ by 5 eV. The sphere's plasmon needs ε₁ near −3.5 and a small ε₂.", "From 0.64 eV to 1.20 eV, ε₁ is negative for one polarisation and positive for another. But to count as hyperbolic it has to be larger in size than ε₂ in both, and no such range is 0.05 eV wide. Within that stretch it comes nearest at 0.96 eV, where ε is −10 + 31i across c and 9.2 + 24i along c.", "The remaining notes are on the crystal's structure and ground state.", "The magnetic order is undecided, since the lowest states are too close to rank with confidence."]}, "run_times": {"this_property": ["r²SCAN single point with independent-particle optics (15 atoms, 336 k-points, 111 empty bands, k·p interpolation between the k-points): 1.8 min on 16 vCPUs (Intel Xeon)."]}}